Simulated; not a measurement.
{"formula": "Pb4Zn2Si3O11(SO4)", "space_group": "P2_1", "property": "band gap", "method": {"name": "HSE06, without phonons or spin–orbit coupling, but for the values that name the coupling", "program": "dft", "known_error": "In our tests on 56 compounds of Tl, Pb or Bi, HSE06 without spin–orbit coupling missed the measured gap by 0.5 eV on average, and was usually too wide."}, "notes": ["HSE06's band edges were sought on its k-mesh, at points where the ground state's bands lie at or near their edges, and where its own levels pointed to a narrower gap. So a place that symmetry doesn't fix is usually taken from those bands, and is only rough.", "The change that spin–orbit coupling makes to the gap is from HSE06 made self-consistent with it.", "HSE06's band edges weren't searched for again with the coupling, so its gap with that may really be narrower.", "In our tests on 16 gaps under 4 eV, HSE06 with the coupling was 0.2 eV narrower than measured on average, and it can be 1 eV narrower in an ionic crystal.", "Coordinates of k are in the reciprocal axes of the conventional cell."], "caution": "The crystal's structure or ground state is in some doubt; see the notes after the results.", "structure": {"cell": {"a": 11.342, "b": 5.259, "c": 12.631, "beta": 108.06}, "sites": [["Pb", "2a", 0.0434, 0, 0.386], ["Pb", "2a", 0.2335, 0.3416, 0.9378], ["Pb", "2a", 0.3161, 0.47, 0.6285], ["Pb", "2a", 0.3483, 0.4561, 0.2832], ["Zn", "2a", 0.1398, 0.9343, 0.1127], ["Zn", "2a", 0.4199, 0.9618, 0.8534], ["Si", "2a", 0.0148, 0.4361, 0.1551], ["Si", "2a", 0.1386, 0.0122, 0.6837], ["Si", "2a", 0.4232, 0.9726, 0.1244], ["S", "2a", 0.3525, 0.9422, 0.468], ["O", "2a", 0.0216, 0.0449, 0.7355], ["O", "2a", 0.0288, 0.1318, 0.1688], ["O", "2a", 0.097, 0.1861, 0.5718], ["O", "2a", 0.1008, 0.0239, 0.9527], ["O", "2a", 0.1426, 0.5759, 0.1531], ["O", "2a", 0.1552, 0.7158, 0.6605], ["O", "2a", 0.2608, 0.1399, 0.7734], ["O", "2a", 0.2631, 0.7261, 0.4299], ["O", "2a", 0.283, 0.1829, 0.4304], ["O", "2a", 0.3072, 0.0866, 0.1616], ["O", "2a", 0.3872, 0.0405, 0.9919], ["O", "2a", 0.3962, 0.9358, 0.5921], ["O", "2a", 0.4383, 0.6691, 0.1495], ["O", "2a", 0.4487, 0.6234, 0.8102], ["O", "2a", 0.4542, 0.9185, 0.4203]], "relaxed_in": "r²SCAN", "starting_structure": "a measured one from the Crystallography Open Database"}, "values": {"band_gap_eV": 4.78, "gap_type": "indirect", "valence_top_at": "Γ", "conduction_bottom_at": "near k = (0.11, 0, 0.23)", "least_direct_gap_eV": 4.82, "least_direct_gap_at": "Γ", "band_gap_with_spin_orbit_eV": 4.42, "least_direct_gap_with_spin_orbit_eV": 4.45}, "ground_state": {"method": "r²SCAN", "program": "dft", "energy_above_hull_meV_per_atom": 0, "band_gap_eV": 3.97, "band_gap_with_spin_orbit_eV": 3.6, "magnetic_order": "none"}, "notes_on_the_results": {"notes": ["At their nearest, the two edges' k-points lie 0.15 Å⁻¹ apart.", "The remaining notes are on the crystal's structure and ground state.", "The ground state's band edges weren't searched for again with spin–orbit coupling, so its gap with that may be too wide."]}, "run_times": {"this_property": ["HSE06 single point with band energies, 2 runs (50 atoms): 20 s (8 k-points, bands at 1 k-point) and 3.7 min (12 k-points, bands at 8 k-points) on 32 vCPUs.", "HSE06+SOC single point with band energies (50 atoms, 8 k-points, bands at 1 k-point): 2.8 min on 32 vCPUs (AMD EPYC).", "Together these used 3.6 vCPU-hours."]}}